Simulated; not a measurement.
{"formula": "Tl3Bi2SbTe6", "space_group": "C2/m", "property": "spin–orbit splittings at the band edges", "method": {"name": "r²SCAN with spin–orbit coupling", "program": "dft", "known_error": "In our tests on 11 semiconductors with no atom heavier than tellurium, r²SCAN's split-off energies were typically 5% under the measured ones (in Carrier and Wei, arXiv:cond-mat/0403409), while its gaps are usually too narrow, and its spin splittings have had only one test against measurement (Sakano et al., arXiv:1205.3005)."}, "notes": ["The bands, and so the gap, were made self-consistent with spin–orbit coupling, with no atom moved.", "The crystal has an inversion, which with time reversal keeps every level twofold, so no band's spins are split.", "Coordinates of k are in the reciprocal axes of the conventional cell.", "The remaining notes are on the crystal's structure and ground state.", "The ground state's two gaps alone don't show whether spin–orbit coupling has inverted the bands.", "Without spin–orbit coupling, the gap in r²SCAN+rVV10 of a compound of Pb, Bi or Po can be far wider than the real one, as it is in PbTe and Bi₂Te₃.", "With spin–orbit coupling a gap in r²SCAN+rVV10 is usually too narrow, unless the bands are inverted, so it needn't be nearer the real one than the gap without."], "caution": "Some of these results are doubtful; see the notes after them.", "values": {"r²SCAN_gap_without_the_coupling_eV": 0.42, "r²SCAN_gap_with_the_coupling_eV": 0.14, "valence_top_at": "near k = (0.13, 0.37, 0.33)", "conduction_bottom_at": "zone-boundary point k = (0, 1, 0)", "valence_spin_splitting_meV": 0, "valence_spin_splitting_coefficient_α_eV_Å": 0, "conduction_spin_splitting_meV": 0, "conduction_spin_splitting_coefficient_α_eV_Å": 0}, "structure": {"cell": {"a": 7.783, "b": 13.482, "c": 8.245, "beta": 108.33}, "sites": [["Tl", "2a", 0, 0, 0], ["Tl", "4g", 0, 0.33, 0], ["Bi", "4h", 0, 0.1662, 0.5], ["Sb", "2d", 0, 0.5, 0.5], ["Te", "4i", 0.2478, 0, 0.7259], ["Te", "8j", 0.238, 0.3362, 0.7233]], "relaxed_in": "r²SCAN+rVV10", "starting_structure": "a calculated one from the Alexandria database"}, "ground_state": {"method": "r²SCAN+rVV10", "program": "dft", "energy_above_hull_meV_per_atom": 1, "magnetic_order": "none"}, "notes_on_the_results": {"notes": ["In so narrow a gap the coupling may have inverted the bands, which this calculation doesn't check.", "Without the coupling, neither edge is a threefold level that lies clear of the other bands, so no split-off energy is given."]}, "run_times": {"this_property": ["r²SCAN single point, 2 runs (12 atoms): 21 s (3×3×3 k-mesh) and 35 s (100 k-points) on 4 vCPUs (Intel Xeon).", "r²SCAN single point with band energies, 2 runs (12 atoms, 4×4×4 k-mesh): 7 s (bands at 23 k-points) and 12 s (bands at 118 k-points) on 16 vCPUs (AMD EPYC).", "r²SCAN+SOC single point with band energies (12 atoms, 36 k-points, with a search for the band edges over many further k-points): 25 s on 16 vCPUs (AMD EPYC).", "Together these used 15 vCPU-minutes."]}}